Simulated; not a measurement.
{"formula": "YCuS2", "space_group": "Pnma", "property": "point defect", "of": {"defect": "Cl on S's site", "site": ["S", "4c", 0.2979, 0.25, 0.2562]}, "method": {"name": "HSE06 supercell at one k-point, with the atoms held where r²SCAN left them after a search in PBEsol, and corrected for its size", "program": "VASP 6.6.1, with our DFT code for the band gap and the permittivities, and pydefect 0.10.1 for the correction", "known_error": "Twenty donors' levels were 0.13 eV from measured ones on average, but the eight deeper than 0.1 eV were 0.3 off and the worst 1.2."}, "notes": ["Only the nearest neighbours are listed, so longer bonds may be left out.", "The remaining notes are on the crystal's structure and ground state.", "r²SCAN puts Cu's and Ag's filled d levels too high, so such a compound's gap is typically 0.6 to 1.1 eV too narrow, and can close."], "caution": "Some of these results are doubtful; see the notes after them.", "values": {"host_band_gap_eV": 2.67, "stable_charges": null, "transition_levels": [{"charges": "+1/-1", "above_valence_band_eV": null, "below_conduction_band_eV": null}]}, "structure": {"cell": {"a": 13.454, "b": 3.946, "c": 6.245}, "sites": [["Y", "4c", 0.1345, 0.25, 0.0023], ["Cu", "4c", 0.4565, 0.25, 0.1218], ["S", "4c", 0.2979, 0.25, 0.2562], ["S", "4c", 0.4612, 0.25, 0.7461]], "relaxed_in": "r²SCAN", "starting_structure": "a measured one from the Crystallography Open Database"}, "ground_state": {"method": "r²SCAN", "program": "our DFT code", "energy_above_hull_meV_per_atom": 0, "magnetic_order": "none"}, "notes_on_the_results": {"notes": ["Charges from +1 to −3 were calculated, in a supercell of 64 atoms whose images lie 10.1 Å apart. There, at one mean-value k-point, away from Γ, VASP relaxed 18 defect structures with PBEsol, and then, with r²SCAN, the best at each charge that the defect held. A relaxation stops, often at its first step in the second functional, once it is predicted to gain under 4 meV more in the first or 8 meV in the second, and that gain is counted. One that runs out of steps may have up to 50 meV left. The size correction (after Kumagai and Oba) uses a static permittivity of 13.3 to 16.0 by axis. Of two sites it is on the one that is lowest at a charge of +1, by 0.37 eV in PBEsol. Its other charges were started only there, and on another site its levels may differ.", "VASP then ran HSE06 on two of the defect's structures and on the perfect cell, with the atoms held. Those are the states that were stable in r²SCAN or might become so, and the hybrid hasn't tested any other charge. The valence-band top is the perfect cell's highest level, moved by r²SCAN's step from its k-point to the true top, and the gap of 2.7 eV is HSE06's by our DFT code.", "As the Fermi level rises through the gap, the defect's charge seems to go from +1 to −1. (+1/−1) isn't settled: at a charge of 0, the search for a trapped electron found only one that has at most a quarter of its orbital on any one atom, and whose depth this method can't give. Whatever that state's energy, the charges +1 and −1 cross 2.56 eV above the valence-band top and 0.10 eV below the conduction-band bottom, so the donor level is at least that deep. The charge of −1 may not be stable at all, since the state at a charge of 0 may lie lower.", "Counting from the valence-band top, the study from r²SCAN's energies, in the same gap, has (+1/−1) unsettled at 2.57 eV.", "At a charge of +1, it has 3 Y at 2.75 to 2.79 Å and 1 Cu at 3.03 Å, where S had 1 Cu at 2.29 Å and 3 Y at 2.66 to 2.71 Å. At a charge of −1, it has 3 Y at 2.66 to 2.76 Å and 1 Cu at 3.21 Å, where S had 1 Cu at 2.29 Å and 3 Y at 2.66 to 2.71 Å, and lies 0.9 Å off the site.", "HSE06 often makes so wide a gap too narrow, by a few tenths of an eV or, in the widest, by over 2 eV, so levels may lie further from one edge or both than is given, and one just inside the true gap may be missed.", "Another form of this crystal is 1 meV per atom lower, so this one may be unstable to a distortion that this supercell can't hold."]}, "run_times": {"this_property": ["Our DFT code, r²SCAN single point (16 atoms, 30 k-points): 10 s on 4 vCPUs (AMD EPYC).", "Our DFT code, HSE06 single point with band energies (16 atoms, 30 k-points, bands at 4 k-points): 1.8 min on 16 vCPUs (AMD EPYC).", "Our DFT code, r²SCAN single point with band energies (16 atoms, 64 k-points, bands at 4 k-points): 16 s on 4 vCPUs (AMD EPYC).", "Our DFT code, r²SCAN DFPT Γ-point phonons, permittivity and Born charges with their ground state (16 atoms, 48 k-points, further k-points of its own for the field's response): 88 s on 16 vCPUs (AMD EPYC).", "pydefect, finite-size charge corrections, 27 runs: 2 to 4 s each on 4 vCPUs, summing to 74 s.", "Its runs, timed or not, include those on the perfect crystal, and the semilocal search for the defect's structures."]}}